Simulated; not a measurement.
{"formula": "LaPt2", "space_group": "Fd-3m", "property": "relaxed structure and ground state", "method": {"name": "revPBE", "program": "dft", "in_general": "The crystal is relaxed with density functional theory in a plane-wave PAW code, using revPBE, a GGA functional, with spin. DFT starts from a learned potential's guess (PET-MAD or PET-OMat) where that lies near the starting structure, and from the starting structure too where the guess goes far. A few collinear magnetic orders are tried wherever a moment survives, and the relaxation keeps the starting symmetry unless such an order lowers it. All this is at 0 K, for perfectly ordered crystals, without zero-point energy, spin–orbit coupling, a Hubbard U or long-range dispersion forces."}, "structure": {"origin_choice": 2, "cell": {"a": 7.903}, "sites": [["La", "8a", 0.125, 0.125, 0.125], ["Pt", "16d", 0.5, 0.5, 0.5]], "relaxed_in": "revPBE", "starting_structure": "a measured one from the Crystallography Open Database", "before_relaxation": {"space_group": "Fd-3m", "origin_choice": 2, "cell": {"a": 7.781}, "sites": [["La", "8a", 0.125, 0.125, 0.125], ["Pt", "16d", 0.5, 0.5, 0.5]]}}, "values": {"volume_Å3_per_atom": 20.57, "density_g_per_cm3": 14.24, "formation_energy_eV_per_atom": -1.063, "band_gap_eV": 0.0, "magnetic_order": "none"}, "measured": ["Measured at an unlisted temperature: a = 7.781 Å (Erdmann and Keller, Journal of Solid State Chemistry 7, 40, 1973; COD 1523578). The relaxed volume is 4.8% larger."], "notes_on_the_results": {"notes": ["Relaxed LaPt₂: space group Fd-3m, 6 atoms in the primitive cell, 20.57 Å³ per atom, 14.24 g/cm³", "Neighbours: La has 12 Pt at 3.28 Å and 4 La at 3.42 Å. Pt has 6 Pt at 2.79 Å and 6 La at 3.28 Å [icosahedron].", "Formation energy: −1.063 eV per atom, from double hcp La (space group P6_3/mmc) and fcc Pt (space group Fm-3m).", "Magnetism: no moments. No lower state came from starting with parallel spins.", "Band gap (revPBE): none, so it is a metal. The density of states at the Fermi level, averaged over about 0.1 eV, is 0.31 per eV per atom."]}, "run_times": {"this_calculation": ["revPBE single point, 5 runs (6 atoms): from 3 s (7×7×7 k-mesh, light settings) to 5 s (9×9×9 k-mesh) on 4 vCPUs (AMD EPYC), summing to 20 s.", "revPBE relaxation (6 atoms, 7×7×7 k-mesh, 5 steps): 6 s on 4 vCPUs (AMD EPYC).", "revPBE single point with band energies (6 atoms, 7×7×7 k-mesh, bands at 72 k-points): 5 s on 4 vCPUs (AMD EPYC).", "Together these used 2.1 vCPU-minutes."]}}